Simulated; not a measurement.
{"formula": "CH8N4O4S", "space_group": "P-1", "property": "relaxed structure and formation energy", "method": {"name": "r²SCAN+rVV10", "program": "dft", "known_error": "On molecular and organic crystals with hydrogen in our tests, none with a Hubbard U, it put 14 formation energies 0.1 eV per atom below their measured enthalpies, and made volumes 5% too small, on average. Its competing phases and elements may have used any of our builds. Put on one zero, their energies agreed within 0.13 meV per atom in nine of ten, but about one magnetic run in fifty ended in another state."}, "notes": ["A learned potential took the relaxation's first steps, and DFT finished it. No distortion of lower symmetry was looked for, except any that an order of spins or orbitals brings, so the crystal may be unstable against one.", "The hull is built from a list of measured and predicted phases of these elements, in the same method. Most of those were relaxed by a learned potential and then loosely by DFT, which in a few left the potential's cell as it was.", "The formation energy leaves out zero-point energy, which matters with so much hydrogen, and in our tests those of compounds rich in N–H bonds lay 0.06 to 0.19 eV per atom below their measured enthalpies.", "The cohesive energy is relative to free atoms, and not to free molecules.", "An organic compound can lie far above the hull and still keep, since its bonds change only over high barriers.", "The groups are judged by their atoms' distances, and leave out bonds to metals.", "A label such as H1 counts that element's sites, in the structure's order.", "The formation energy is relative to graphite, H₂ molecules, O₂ molecules, N₂ molecules and orthorhombic S₈.", "Our list of phases has no other structure of this formula, so none was compared.", "In a crystal of molecules, the gap in r²SCAN+rVV10 was typically 35 to 45% narrower than by G₀W₀ in our tests."], "structure": {"cell": {"a": 5.87, "b": 7.38, "c": 7.606, "alpha": 106.92, "beta": 103.09, "gamma": 94.4}, "sites": [["C", "2i", 0.1722, 0.41, 0.2511], ["H", "2i", 0.0868, 0.7511, 0.689], ["H", "2i", 0.0997, 0.6454, 0.1681], ["H", "2i", 0.1425, 0.5283, 0.7131], ["H", "2i", 0.1655, 0.0355, 0.2389], ["H", "2i", 0.2751, 0.1904, 0.4689], ["H", "2i", 0.3883, 0.5963, 0.1902], ["H", "2i", 0.4238, 0.2665, 0.1572], ["H", "2i", 0.4641, 0.0849, 0.3457], ["O", "2i", 0.0585, 0.1485, 0.8692], ["O", "2i", 0.2638, 0.2988, 0.6918], ["O", "2i", 0.2569, 0.9603, 0.6473], ["O", "2i", 0.4881, 0.1962, 0.9434], ["N", "2i", 0.0304, 0.6268, 0.7101], ["N", "2i", 0.2205, 0.5581, 0.194], ["N", "2i", 0.3048, 0.1417, 0.3328], ["N", "2i", 0.35, 0.3028, 0.2727], ["S", "2i", 0.2669, 0.1503, 0.7904]], "relaxed_in": "r²SCAN+rVV10", "before_relaxation": {"source": "a calculated one from the Materials Project", "space_group": "P-1", "cell": {"a": 6.122, "b": 7.41, "c": 7.889, "alpha": 105.96, "beta": 100.95, "gamma": 94.41}, "sites": [["C", "2i", 0.1634, 0.4048, 0.242], ["H", "2i", 0.0897, 0.7522, 0.6951], ["H", "2i", 0.0931, 0.6447, 0.1708], ["H", "2i", 0.1316, 0.5213, 0.7027], ["H", "2i", 0.158, 0.0335, 0.2499], ["H", "2i", 0.2794, 0.1949, 0.4603], ["H", "2i", 0.3637, 0.5902, 0.1646], ["H", "2i", 0.401, 0.2569, 0.1367], ["H", "2i", 0.4498, 0.0799, 0.3313], ["O", "2i", 0.0572, 0.1439, 0.8496], ["O", "2i", 0.2604, 0.2936, 0.6746], ["O", "2i", 0.2841, 0.962, 0.6579], ["O", "2i", 0.4677, 0.2133, 0.9331], ["N", "2i", 0.0281, 0.6246, 0.7073], ["N", "2i", 0.2091, 0.5547, 0.1862], ["N", "2i", 0.2961, 0.1388, 0.3245], ["N", "2i", 0.3264, 0.29, 0.2494], ["S", "2i", 0.2673, 0.1527, 0.7802]]}}, "values": {"formation_energy_eV_per_atom": -0.675, "energy_above_hull_meV_per_atom": 97, "cohesive_energy_eV_per_atom": 4.01, "band_gap_eV": 5.82, "gap_is_direct": false, "least_direct_gap_eV": 5.88, "density_g_per_cm3": 1.88, "volume_Å3_per_atom": 8.43, "magnetic_order": "none", "covalent_groups_of_non_metals_per_formula_unit": {"CH8N4": 1, "SO4": 1}, "dimensions_of_bonding": 0, "is_polar": false, "nearest_neighbours_Å": {"H–N": 1.01, "C–N": 1.32, "O–S": 1.47}, "neighbours": {"C": "3 N (2 at 1.32 and 1 at 1.37 Å)", "H1, H2 and H3": "1 N at 1.02 Å, facing 1 O at 1.87 to 1.92 Å (N–H···O 163 to 167°)", "H4, H5, H7 and H8": "1 N at 1.04 to 1.05 Å, facing 1 O at 1.67 to 1.69 Å (N–H···O 166 to 170°)", "H6": "1 N at 1.01 Å, facing 1 O at 2.02 Å (N–H···O 154°)", "O1, O2, O3 and O4": "1 S at 1.47 to 1.50 Å", "N1 and N2": "2 H at 1.01 to 1.02 Å (118 to 119° apart) and 1 C at 1.32 Å", "N3": "3 H at 1.05 Å and 1 N at 1.42 Å", "N4": "1 H at 1.04 Å, 1 C at 1.37 Å and 1 N at 1.42 Å (C–N–N 117°)", "S": "4 O at 1.47 to 1.50 Å"}, "lowest_mixture_of_other_formulas": [{"formula": "(NH4)2SO4", "space_group": "Pna2_1", "share_of_atoms": 0.833, "formation_energy_eV_per_atom": -0.92, "structure_is_from": "the Materials Project"}, {"formula": "N2", "space_group": "P4_2/mnm", "share_of_atoms": 0.111, "formation_energy_eV_per_atom": -0.047, "structure_is_from": "the Materials Project"}, {"formula": "C", "share_of_atoms": 0.056}], "energy_above_that_mixture_meV_per_atom": 97}, "notes_on_the_results": {"notes": ["The strongest bonds, judged by their lengths, form separate CH₈N₄ and SO₄ groups, and the shortest contact between those is H–O at 1.67 Å. Between atoms other than H it is O–N at 2.71 Å.", "The relaxed crystal is itself among the listed phases, one from the Materials Project, and the Materials Project or the COD lists a sample in its space group.", "No moments survive from a start with parallel spins.", "The band gap is indirect, from a point near k = (0.47, 0.28, −0.27) to a point near k = (0.16, 0.07, 0.2). The least direct gap lies at a point near k = (0.32, 0.29, 0.01). Here k is in the reciprocal axes of the conventional cell."]}, "run_times": {"relaxation_and_ground_state": ["The learned potential PET-MAD, first guess at the structure, which DFT may not use (36 atoms): 18 s on 4 vCPUs (Intel Xeon).", "r²SCAN+rVV10 single point (36 atoms, 36 k-points, spin-polarised): 12 s on 16 vCPUs (Intel Xeon).", "r²SCAN+rVV10 relaxation, 3 runs (36 atoms): from 8 s (36 k-points, 2 steps) to 42 s (36 k-points, 15 steps) on 16 vCPUs (Intel Xeon), summing to 72 s.", "r²SCAN+rVV10 single point with band energies, 3 runs (36 atoms, 36 k-points): from 9 s (bands at 15 k-points) to 28 s (bands at 141 k-points) on 16 vCPUs (Intel Xeon), summing to 52 s.", "Together these used 37 vCPU-minutes."]}}